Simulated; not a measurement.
{"formula": "Li5H4F", "space_group": "R-3m", "property": "refractive index and optical absorption", "method": {"name": "r²SCAN by independent particles, moved to HSE06's gap, without excitons, local fields, phonons or spin–orbit coupling", "program": "dft", "known_error": "In our tests on 54 crystals with direct gaps over 1.2 eV, it missed the refractive index measured below the gap by 3% on average, while Abbe numbers were about a quarter too high, and absorption near the edge was often only half the measured."}, "notes": ["The onsets rest on HSE06's gap, which is too narrow in such halides, and leave out excitons, which lower a real edge and so take back part of that error. In our tests on five, that gap lay from 1.5 eV under the measured edge of absorption to 0.3 above it.", "Coordinates of k are in the reciprocal axes of the conventional cell.", "The remaining notes are on the crystal's structure and ground state.", "The gap in r²SCAN is typically 20 to 30% too narrow, by our tests."], "values": {"refractive_index_at_long_wavelengths": 1.78, "electronic_permittivity": 3.16, "refractive_index_at_589_nm": 1.83, "refractive_index_at_589_nm_by_polarisation": {"across c": 1.84, "along c": 1.81}, "birefringence_at_long_wavelengths": 0.031, "birefringence_at_589_nm": 0.038, "abbe_number": 21, "onset_of_direct_absorption_at_1_per_μm_eV": 4.71, "onset_above_band_gap_eV": 0.0, "onset_of_direct_absorption_at_10_per_μm_eV": 4.76, "direct_absorption_at_589_nm_per_μm": 0, "efficiency_of_an_ideal_solar_cell_0.5_μm_thick_by_direct_absorption_percent": 0.0}, "structure": {"cell": {"a": 2.828, "c": 34.766}, "sites": [["Li", "3a", 0, 0, 0], ["Li", "6c", 0, 0, 0.1997], ["Li", "6c", 0, 0, 0.3998], ["H", "6c", 0, 0, 0.0997], ["H", "6c", 0, 0, 0.3001], ["F", "3b", 0, 0, 0.5]], "relaxed_in": "r²SCAN", "starting_structure": "a calculated one from the Alexandria database"}, "ground_state": {"method": "r²SCAN", "program": "dft", "energy_above_hull_meV_per_atom": 7, "magnetic_order": "none"}, "notes_on_the_results": {"notes": ["Every transition is moved up by 0.41 eV, which makes the least direct gap 4.71 eV, as in HSE06. That is also its band gap.", "The transition across r²SCAN's least direct gap, at the zone-boundary point k = (0.5, 0, 0.5), is allowed: its Kane energy 2|p|²/m is 7.22 eV, as a mean over polarisations (7.7 across c and 6.4 along c).", "Up to 12 eV, the mean ε₂, smoothed by 0.1 eV, has peaks of 3.6 at 5.2 eV and 5.6 at 8.5 eV."]}, "run_times": {"this_property": ["HSE06 single point with band energies (10 atoms, 100 k-points, bands at 1 k-point): 8 s on 16 vCPUs (Intel Xeon).", "r²SCAN single point with independent-particle optics (10 atoms, 200 k-points, 36 bands, k·p interpolation between the k-points): 13 s on 4 vCPUs (AMD EPYC).", "r²SCAN single point with independent-particle optics (10 atoms, 200 k-points, 1 k-point for the optics, 15 empty bands): 3 s on 4 vCPUs (AMD EPYC).", "Together these used 3.2 vCPU-minutes."]}}